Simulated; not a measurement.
{"material": "amorphous SiO₂/largely crystalline HfO₂ with an oxide layer of 50% Ac and 50% P", "family": "dipole layers between amorphous silica and largely crystalline hafnia", "design": {"dopant": "P", "codopant": "Ac", "share": 50}, "added_cations_1e14_per_cm2": {"Ac": 3.63, "P": 3.63}, "method": "Learned potentials made this structure. NEP89 quenched the two films, and PET-MAD relaxed them, and then, with every mass set to 25 u, melted the middle of the stack at 5000 K, held it at 3200 K for 4.5 ps, cooled it to 1400 K in 9 ps and then to 100 K, and relaxed it. r²SCAN in our DFT code at 500 eV (PAW, Γ point, dipole correction) then relaxed it for up to 12 steps, towards 0.12 eV/Å. Atoms tagged 0 stayed where the potentials put them, and those tagged 2 moved as one body. The undoped stacks' and crystalline oxides' values were calculated beforehand in our DFT code, with the same PAW files. A threshold shift is the vacuum step of a blank, which is the same stack with a layer of HfO₂, less this stack's. In trials with P alone, no chain of bonds joined the silica to the hafnia in 3 of 16 cells. The shift of such a cell is that of two separate faces with the oxide between them, and not of a bonded gate stack.", "check_against_measurements": {"summary": "This method missed its check against measured shifts twice. At first, against the stack with no layer, only three of La, Al, Y, Mg and Sc had the right sign, where four were asked. The blank was brought in after that, and Ti, Ta, Sr and three lanthanides were tried, the last with Y standing in for them in the melt. Differences between layers were then 0.32 V off (root mean square), where 0.25 was allowed and predicting no change gives 0.44. Against the blank, ten of the 11 shifts were too negative, and two of the three measured as positive weren't reproduced. The most negative shift was about twice the largest reported for it, and for the four new elements with negative measured shifts, differences were no better than predicting none. So the check supports a large change's direction, and not its size. Most measured doses are unknown, and two values are inferred from abstracts. The other elements, and the gap, thickness and energy, are unchecked.", "properties": {"threshold shift": {"bar": "missed, with differences between layers 0.32 V off, where 0.25 was allowed and predicting no change gives 0.44, and two of three measured positive shifts not reproduced", "least_change_taken_as_resolved": "0.75 V"}}}, "limits": "There is no silicon channel, gate metal or fixed charge, and the layer was put at the interface by hand. The potentials have no explicit long-range electrostatics. PET-MAD's energies favour large dipoles more than r²SCAN's do, so it probably exaggerates differences between layers. The slab's free faces can set its gap. The melt's height is fixed by an assumed volume for each oxide, which the added thickness mostly repeats.", "zero_of_the_shifts": "The blank only adds HfO₂ to HfO₂, which should shift nothing, yet its vacuum step lies 0.26 ± 0.05 V from that of the stack with no layer, for an unknown cause. So the zero of these shifts is unsure by about that much, and those from the blank were mostly more negative than the measured ones.", "cells": 127, "threshold_shift_V": {"mean": -0.328, "standard_error": 0.091}, "added_thickness_angstrom": {"mean": 3.606, "standard_error": 0.028}, "slab_gap_r2SCAN_plus_HSE06_opening_eV": {"mean": 4.75, "standard_error": 0.055}, "energy_per_cation_from_crystalline_oxide_eV": {"mean": -1.16, "standard_error": 0.037}, "single_cells_shifts_V": [0.67, -0.17, -0.09, -1.26, 0.54, 0.67, -0.57, -0.19, 0.37, -0.04, -0.33, -0.92, 1.19, -1.67, -0.97, -0.84, -2.32, 0.09, 0.02, 0.05, 1.24, 0.7, -0.44, -1.32, -0.75, -0.81, 0.98, -1.66, -0.01, -0.29, -0.96, -2.15, -0.38, 0.18, 0.14, 0.91, 1.42, 1.65, -1.33, 0.06, -0.0, -0.83, -0.97, -0.25, -0.94, 1.13, 1.07, 0.09, -3.54, 0.7, -0.83, -0.92, 0.22, 1.47, -1.92, -0.84, -0.34, 0.07, 0.94, 0.34, -2.23, 0.03, -0.49, 0.47, -1.45, -1.77, -1.69, -0.94, 1.03, 0.43, -0.62, 0.58, 0.63, 0.18, -1.62, -1.68, -0.12, -1.0, -0.86, 0.17, -0.46, -0.1, -1.47, 1.77, 0.5, -1.96, -0.32, 0.98, -0.87, 0.65, -0.69, 0.99, 0.91, 1.52, 0.72, -0.7, -0.34, -1.32, -0.14, -0.99, -1.6, 0.08, -1.36, -0.48, -1.68, 0.41, 0.14, -2.37, -0.89, 0.75, 0.23, -1.81, 1.12, -0.77, -0.6, -0.29, -0.5, -2.23, -0.18, 0.7, -2.92, -0.78, -1.06, -0.62, 0.89, -0.27, 0.65], "report": "Means over 127 cells, each ± its standard error. Learned potentials melted, quenched and relaxed them, and r²SCAN relaxed their middles further.\nLeft out: 1 because an atom of the melt reached an outer face.\nThreshold shift from the blank: −0.33 ± 0.09 V. Single cells scatter by 1.03 V, with quartiles of −0.94, −0.29 and +0.45 V.\nThat is a dipole of −0.12 ± 0.03 D for each added cation, counted positive where the hafnia's side is positive.\nFrom the stack with no layer, the shift would be −0.07 ± 0.10 V. The check against measurements didn't settle which zero is better.\nFormal ionic charges on the same atoms, with no electronic screening, would give +0.14 ± 0.32 V from the blank.\nIn 4 of the cells, HSE06 at fixed atoms moves the shift by −0.01 ± 0.01 V. That isn't included.\nNo measured shift was compared for Ac.\nNo measured shift was compared for P.\nAc: effective coordination number 5.5, with Ac–O bonds of 2.53 Å. Of its oxygens, 29% also bind Si and 47% Hf. Its depths have a standard deviation of 1.9 Å.\nP: effective coordination number 3.9, with P–O bonds of 1.54 Å. Of its oxygens, 14% also bind Si and 48% Hf. Its depths have a standard deviation of 1.6 Å.\nAgainst the stack with no layer, Si–O–Si bridges change by +0.4 ± 0.2 a cell, and oxygens on just one Si by −0.8 ± 0.4. Against the blank, whose HfO₂ itself opens about two bridges, they change by +2.5 ± 0.2 and −4.9 ± 0.4.\nThickness added to the stack with no layer: +3.61 ± 0.03 Å. The melt was held 3.58 Å taller, by an assumed 49.3 Å³ for each added cation with its oxygen, so this thickness mostly repeats an input.\nGap of the whole slab: 4.75 ± 0.06 eV, against 5.10 in the blank. It is r²SCAN's mean of 3.72 eV, plus the 1.03 eV that HSE06 adds in 4 of the cells.\nIn r²SCAN the highest filled state lies 94% on O, with 23% in the two unmelted outer layers. In r²SCAN the lowest empty state lies 47% on Hf, 46% on O, 6% on Si, with 72% in the two unmelted outer layers. A state's shares are as our DFT code divides it among the atoms, and another division would give other shares.\nEnergy to take in a cation from Ac₂O₃ (space group 164, relaxed in r²SCAN in VASP) and P₂O₅ (space group 62, relaxed in r²SCAN in VASP): −1.16 ± 0.04 eV. It includes what the fast quench leaves in the glass.\nIn trials with P alone, no chain of bonds joined the silica to the hafnia in 3 of 16 cells. The shift of such a cell is that of two separate faces with the oxide between them, and not of a bonded gate stack.\nr²SCAN's root mean square force on the melted atoms was 0.40 eV/Å before it relaxed them. The largest force left in a cell has a median of 0.10 eV/Å, and is at most 2.71.", "run_times": ["melt and quench of 2 cells with the learned potential PET-MAD, 64 runs (168 atoms): 2,144 to 7,727 s each on 4 vCPUs (AMD EPYC, Intel Xeon).", "r²SCAN relaxation in our DFT code, 127 runs (168 atoms): 392 to 2,006 s each on 16 vCPUs (AMD EPYC, Intel Xeon).", "HSE06 single point in our DFT code, 4 runs (168 atoms): 931 to 1,715 s each on 16 vCPUs (AMD EPYC, Intel Xeon)."]}